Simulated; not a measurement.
{"formula": "Ag3AmF8", "space_group": "C2/m", "property": "Bader charges", "method": {"name": "r²SCAN, with Bader's analysis of the density", "program": "our DFT code", "known_error": "In our tests on over 100 crystals, our DFT code's and VASP's mean charges of an element differed by 0.01 e in the median, and by about 0.3 e at most, in perchlorates, where our DFT code's match a calculation with all the electrons."}, "notes": ["Sites are numbered by element in the order of the structure's list, and are given only where an element's atoms differ by 0.05 e or more.", "A Bader charge is not an oxidation state: in a salt it's usually smaller, and in an alloy it also counts how the atoms share the space.", "Our own script averages the atoms' charges, and gives any maximum of the density on a bond between two like atoms of a non-metal or metalloid to those atoms.", "The values leave out spin–orbit coupling.", "The remaining notes are on the crystal's structure and ground state.", "Nearly all the compounds of Am from which the hull is built are copies of like elements' compounds, so a missing competing phase is likelier than usual.", "A partly filled 5f shell has several states in r²SCAN, and a calculation can end in one that is up to 0.1 eV per atom above the lowest, with another gap and another ranking of the magnetic orders. An order of the 5f electrons can distort a crystal far more here than it really does: in our tests it strained a cubic one by 3.5%. In our tests against measurement, r²SCAN bound trivalent americium too weakly, by about 0.8 eV for each Am atom, and tetravalent by 0.4. So it can make americium divalent where it really isn't.", "The ground state's moments on americium are the spins alone, without the orbital moments that spin–orbit coupling brings. In trivalent americium, the usual kind, the orbital moment cancels the spin, so americium may really have no moment.", "r²SCAN puts the filled 5f levels of americium too high and the empty ones too low, so the real gap may be much wider than r²SCAN's, as it was by 1.5 to 2 eV in our tests of three dioxides.", "r²SCAN can choose the wrong magnetic order, or give one to a crystal that really has none."], "caution": "The crystal's structure or ground state is in some doubt; see the notes after the results.", "values": {"mean_charges_e": {"Ag": 1.01, "Am": 2.64, "F": -0.71}, "charges_of_unlike_sites_e": {"Ag1": 1.16, "Ag2": 0.94}, "mean_basin_volumes_Å3": {"Ag": 17.5, "Am": 15.4, "F": 13.4}}, "structure": {"cell": {"a": 8.222, "b": 7.508, "c": 5.691, "beta": 91.95}, "sites": [["Ag", "2a", 0, 0, 0], ["Ag", "4f", 0.25, 0.25, 0.5], ["Am", "2b", 0, 0.5, 0], ["F", "4i", 0.2719, 0, 0.7956], ["F", "4i", 0.3181, 0, 0.2722], ["F", "8j", 0.024, 0.2323, 0.227]], "relaxed_in": "r²SCAN", "starting_structure": "a guess, made by putting other elements into another crystal's structure, with its cell estimated from like compounds, by learned potentials and a fit to DFT's volumes"}, "ground_state": {"method": "r²SCAN", "program": "our DFT code", "energy_above_hull_meV_per_atom": 0, "magnetic_order": "antiferromagnetic", "kind_of_order_is_decided_in_this_method": false}, "notes_on_the_results": {"notes": ["The remaining notes are on the crystal's structure and ground state.", "The crystal's relaxation began in space group Pm-3m with 12 atoms in the primitive cell, and didn't keep that symmetry.", "The magnetic order is undecided, since the states that were compared may fill their orbitals differently."]}, "run_times": {"this_property": ["Our DFT code, r²SCAN single point with Bader charges (24 atoms, 288 k-points, spin-polarised): 2.4 min on 16 vCPUs (Intel Xeon)."]}}